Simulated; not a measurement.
{"formula": "Rb2KVF6", "space_group": "C2/m", "property": "phonon spectrum", "method": {"name": "harmonic phonons by finite displacements in r²SCAN+U", "program": "Our DFT code for the forces and phonopy 4.13 for the interpolation, with our own scripts for the force constants and sums", "known_error": "In our tests of r²SCAN, 11 of 136 crystals with a measured structure had an imaginary mode, and in 7 crystals whose lowest mode was at 20i to 73i cm⁻¹, VASP's lay within 9 cm⁻¹ of it."}, "notes": ["The force constants are from frozen waves at 6 distinct wavevectors, on a superlattice that is at least 12 Å across.", "The LO–TO splitting is from Born charges and ε∞ found by perturbation theory in our DFT code with PBEsol+U, on the crystal as relaxed in PBEsol+U, with a U of 2.4 eV on V, so the longitudinal modes and the highest frequency are less sure than the rest.", "The optical frequencies at Γ are without the shift of the longitudinal modes.", "The zone's boundary is listed only where a wave doubles the cell.", "The dispersion's lines are in the reciprocal axes of the conventional cell, and run from Γ up to the wave that doubles the primitive cell. A point with * is interpolated, which is least sure for the lowest branches, and can make a real mode imaginary. At ζ = 0 the longitudinal modes have their shift for that direction.", "A negative frequency is an imaginary one.", "Wavevectors q are in the reciprocal axes of the conventional cell.", "The remaining notes are on the crystal's structure and ground state.", "In our tests on five chlorides and bromides, the gap in r²SCAN with a U was up to 1.5 eV too narrow. We have tested no fluoride, whose gap may be several eV too narrow.", "r²SCAN+U can choose the wrong magnetic order, or give one to a crystal that really has none.", "With a U, an order of the d orbitals can distort a crystal far more than it really does."], "caution": "Some of these results are doubtful; see the notes after them.", "values": {"has_imaginary_modes": true, "most_imaginary_frequency_cm-1": -20, "most_imaginary_at": "q = (0, 0, 1/2)", "highest_frequency_cm-1": 570, "optical_frequencies_at_gamma_cm-1": [26, 45, 70, 75, 77, 80, 81, 93, 96, 144, 153, 169, 180, 186, 190, 228, 229, 241, 278, 284, 288, 333, 354, 491, 497, 501, 532], "highest_longitudinal_frequency_at_gamma_cm-1": 570, "frequencies_at_zone_boundary_cm-1": {"q = (0, 0, 1/2)": [-20, 27, 47, 52, 52, 62, 72, 81, 97, 97, 111, 134, 144, 164, 168, 177, 182, 192, 222, 224, 261, 269, 278, 295, 336, 361, 491, 496, 533, 566], "q = (1, 0, 0)": [-12, 42, 51, 56, 62, 68, 73, 74, 79, 81, 103, 115, 148, 152, 171, 179, 192, 194, 214, 227, 252, 286, 288, 302, 325, 414, 501, 501, 519, 530], "q = (1/2, 1/2, 0)": [15, 44, 54, 56, 61, 72, 72, 75, 94, 101, 111, 123, 158, 164, 171, 174, 176, 192, 220, 235, 251, 271, 278, 290, 341, 356, 490, 499, 532, 564], "q = (1, 0, 1/2)": [19, 35, 42, 53, 62, 65, 66, 79, 93, 106, 106, 126, 157, 166, 168, 179, 180, 182, 220, 232, 254, 276, 281, 288, 334, 363, 498, 499, 532, 557], "q = (1/2, 1/2, 1/2)": [31, 48, 52, 54, 57, 61, 70, 75, 79, 89, 103, 112, 150, 156, 173, 175, 190, 193, 216, 222, 252, 282, 289, 304, 346, 407, 493, 503, 520, 530]}, "dispersion_cm-1": {"(ζ, 0, 0)": {"ζ = 0": [0, 0, 0, 26, 45, 70, 75, 77, 81, 93, 95, 107, 144, 165, 169, 180, 186, 210, 228, 229, 241, 281, 284, 288, 333, 354, 496, 497, 532, 565], "ζ = 1/2*": [7, 29, 41, 53, 55, 62, 69, 81, 84, 84, 94, 133, 147, 170, 172, 177, 180, 189, 222, 233, 243, 286, 286, 288, 328, 376, 499, 499, 532, 550], "ζ = 1": [-12, 42, 51, 56, 62, 68, 73, 74, 79, 81, 103, 115, 148, 152, 171, 179, 192, 194, 214, 227, 252, 286, 288, 302, 325, 414, 501, 501, 519, 530]}, "(0, ζ, 0)": {"ζ = 0": [0, 0, 0, 26, 45, 70, 75, 77, 80, 93, 96, 108, 145, 153, 180, 185, 190, 202, 228, 229, 241, 278, 286, 288, 333, 354, 491, 501, 532, 566], "ζ = 1/2*": [30, 41, 48, 51, 64, 68, 77, 78, 86, 96, 109, 119, 149, 159, 172, 174, 189, 191, 228, 232, 238, 273, 289, 289, 341, 366, 492, 504, 531, 551], "ζ = 1": [-12, 42, 51, 56, 62, 68, 73, 74, 79, 81, 103, 115, 148, 152, 171, 179, 192, 194, 214, 227, 252, 286, 288, 302, 325, 414, 501, 501, 519, 530]}, "(0, 0, ζ)": {"ζ = 0": [0, 0, 0, 26, 45, 70, 75, 77, 81, 81, 93, 113, 144, 157, 169, 186, 187, 214, 228, 229, 241, 278, 284, 291, 333, 354, 491, 497, 532, 570], "ζ = 1/4*": [17, 32, 37, 44, 53, 63, 74, 77, 84, 88, 90, 126, 144, 161, 167, 182, 189, 202, 225, 227, 252, 274, 280, 293, 335, 358, 491, 497, 533, 568], "ζ = 1/2": [-20, 27, 47, 52, 52, 62, 72, 81, 97, 97, 111, 134, 144, 164, 168, 177, 182, 192, 222, 224, 261, 269, 278, 295, 336, 361, 491, 496, 533, 566]}}, "density_of_states": {"bin_width_cm-1": 40, "percent_of_modes": [6, 19, 13, 7, 15, 7, 6, 8, 4, 3, 0, 0, 7, 6, 0], "percent_imaginary": 0.1}, "mean_frequency_cm-1": null, "zero_point_energy_meV_per_atom": null, "vibrational_entropy_J_per_K_mol_atoms": null, "isochoric_heat_capacity_J_per_K_mol_atoms": null}, "structure": {"cell": {"a": 10.818, "b": 6.192, "c": 6.372, "beta": 125.36}, "sites": [["Rb", "4i", 0.2466, 0, 0.7453], ["K", "2a", 0, 0, 0], ["V", "2d", 0, 0.5, 0.5], ["F", "4i", 0.2843, 0, 0.2267], ["F", "8j", 0.0316, 0.2786, 0.3181]], "relaxed_in": "r²SCAN+U (U = 1 eV on V)", "starting_structure": "a measured one from the Crystallography Open Database"}, "ground_state": {"method": "r²SCAN+U", "program": "our DFT code", "energy_above_hull_meV_per_atom": 0, "magnetic_order": "ferromagnetic", "kind_of_order_is_decided_in_this_method": false}, "notes_on_the_results": {"notes": ["There are imaginary modes at 2 of the 6 wavevectors that were calculated. The lowest calculated mode is 20i cm⁻¹ at q = (0, 0, 1/2). It has 53% of its kinetic energy on F and 41% on Rb. F moves furthest. So the crystal would probably distort at 0 K, unless zero-point motion prevents it. Heat can make such a structure stable, which harmonic phonons can't show.", "The sums over the modes don't count as values, since they need every mode to be real. With every imaginary mode taken as a real one of the same size, the sums over the zone give a mean frequency of 207 cm⁻¹, a zero-point energy of 38.5 meV per atom, and at 298 K an entropy of 34.2 and a heat capacity of 22.3 J/(K·mol of atoms). The lowest gap in the spectrum runs from 135 to 143 cm⁻¹.", "The forces are those of its calculated ferromagnetic order at 0 K.", "Its d or f orbitals are ordered, and how its modes split depends on which of their states the search found.", "The remaining notes are on the crystal's structure and ground state.", "The crystal's relaxation began in space group Fm-3m with 10 atoms in the primitive cell, and didn't keep that symmetry.", "The magnetic order is undecided, since the lowest states are too close to rank with confidence."]}, "run_times": {"this_property": ["Our DFT code, r²SCAN+U single point (10 atoms, 128 k-points, spin-polarised): 34 s on 4 vCPUs (AMD EPYC).", "Our DFT code, r²SCAN+U single point, 84 runs (spin-polarised): from 18 s (10 atoms, 128 k-points) to 67 s (20 atoms, 64 k-points) on 16 vCPUs (AMD EPYC), summing to 53 min.", "Our DFT code, PBEsol+U single point, 5 runs (10 atoms, spin-polarised): from 7 s (3×3×3 k-mesh, light settings) to 22 s (6×6×6 k-mesh) on 4 vCPUs (AMD EPYC), summing to 68 s.", "Our DFT code, PBEsol+U search for the lowest filling of the orbitals, 2 runs (10 atoms, 16 k-points, spin-polarised, light settings): 5 to 34 s each on 4 vCPUs (AMD EPYC).", "Our DFT code, PBEsol+U relaxation (10 atoms, 60 k-points, spin-polarised, 5 steps): 23 s on 4 vCPUs (AMD EPYC).", "Our DFT code, PBEsol+U single point with band energies (10 atoms, 6×6×6 k-mesh, bands at 116 k-points, spin-polarised): 14 s on 16 vCPUs (AMD EPYC).", "Our DFT code, PBEsol+U single point with band energies (10 atoms, 6×6×6 k-mesh, bands at 10 k-points, spin-polarised): 26 s on 4 vCPUs (AMD EPYC).", "Our DFT code, PBEsol+U DFPT permittivity and Born charges with their ground state (10 atoms, 100 k-points, further k-points of its own for the field's response, spin-polarised): 49 s on 16 vCPUs (AMD EPYC).", "phonopy, phonon spectrum and thermal properties from given force constants (10 atoms): 4 s on 4 vCPUs (AMD EPYC).", "phonopy, phonon density of states from given force constants (10 atoms): 2 s on 4 vCPUs (AMD EPYC).", "phonopy, phonon dispersion from given force constants (10 atoms): 2 s on 4 vCPUs (AMD EPYC).", "Together these used 15 vCPU-hours."]}}